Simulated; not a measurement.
{"subject": "Diffusion of one Mg adatom at a close-packed step of Ag(100)", "series": ["Adatoms at a close-packed step of Ag(100), in which the adatom changes", "Mg adatoms at a close-packed step of metals' fcc (100) faces, in which the substrate's metal changes"], "substrate": "The cell has Ag₈₀ and one adatom, in 11.53 × 13.21 Å at 84°, and is 24.0 Å high. It was cut from the fcc crystal (a = 4.077 Å in r²SCAN+rVV10), with close-packed rows along x, and its lowest 40 atoms are held. The slab is the vicinal (9 1 1) face, whose straight steps have no kinks and lie only four or five rows apart. The clean slab was relaxed in each semilocal method, also from one random shake, which found nothing lower by over 0.02 eV. No other reconstruction was tried, whatever the real face does.", "method": {"r²SCAN+rVV10": "Plane-wave PAW in the DFT code, with a cutoff of 450 eV (the middle of a smooth one), 3 × 3 k-points centred on Γ, Gaussian smearing of 0.15 eV extrapolated to zero, and a dipole correction. Sites and saddles were run without spin, unless a test of each found a lower magnetic state. Each site and saddle is converged to 0.03 eV/Å on DFT's own forces, and each saddle's DFT curvature along its path is negative or nearly zero, unless a doubt says otherwise. Forces had an SCF tolerance of 1e-6 eV an atom, which is looser than the default. Each energy had the default, and the program's search for lower electronic states.", "PBEsol": "Converged in the same way at its own lattice constant (-0.6%), with a cutoff of 420 eV. Its points began at r²SCAN+rVV10's, and it had no search of its own for other sites or paths.", "RPBE": "Converged in the same way at its own lattice constant (+3.3%), with a cutoff of 420 eV. Its points began at r²SCAN+rVV10's, and it had no search of its own for other sites or paths.", "search": "The learned potential PET-MAD-S v1.6.0, corrected to this case's 29 r²SCAN+rVV10 points, proposed the structures. From 19 unlike places it found 4 sites and traced 6 paths between sites, and 1 exchange with one surface atom, of which DFT followed the lowest if it came within about 0.6 eV of the hops. Every energy here is DFT's, but which sites a saddle joins, and the stability of each point in other directions, rest on that corrected potential.", "left_out": "The energies have no zero-point or thermal part, and no spin–orbit coupling. The cell is neutral, and the surface has no defects but those named."}, "known_errors": ["Against 5 measured barriers along steps, r²SCAN+rVV10's median error is 35% (0.27 eV), and against 10 measured Ehrlich–Schwoebel barriers it is 0.15 eV (120% of their mean size), with 0.68 eV the worst. PBEsol's are 39% and 136%, and RPBE's 30% and 98%. Always guessing the median measured value would err by 18% and 0.05 eV (44%), so both miss our marks. It was noticed afterwards that one measured descent probably counts from a trap at the step's brink. Counted so, r²SCAN+rVV10's median error falls to 0.10 eV (85%), which still misses. Real steps have kinks, at which descent can be easier. On flat faces, mostly of metals, r²SCAN+rVV10's barriers have a median error of 26% against 87 measurements, which misses our mark of 20%.", "Against 26 measured adsorption energies of metal atoms, nearly all on metals, r²SCAN+rVV10's median error is 26% (0.53 eV; always guessing the measured median gives 15%), and it binds too strongly in 21. That misses our mark of 10%.", "A harder search from other starts, begun on another potential, was made for 7 random cases of this sort (1 slower one had not ended, and may do worse). It changed none of 27 barriers by over 0.03 eV, and 1 more had a value in only one of the searches. Rearranged structures are only met by chance, and it met one over 0.1 eV below the usual search's lowest in none of those cases.", "In 4 random cases at steps, one more layer with a finer k-mesh and more vacuum changed barriers by a mean of 0.02 eV (4% of their mean size) and at most 0.05 eV, and adsorption energies by a mean of 0.01 eV (1% or less of their mean size) and at most 0.01 eV. It changed one case's Ehrlich–Schwoebel barriers by more, from +0.09 to -0.06 eV by a hop, and from -0.07 to -0.16 by exchange. Wider terraces weren't tried. "], "meanings": "An adsorption energy is from the clean slab and the free atom, and is negative where the atom binds. The terrace's hop runs along the step, between the first and second rows behind the edge's own. A barrier for descending counts from the lowest site at the brink, or from the terrace's if the brink has none. An Ehrlich–Schwoebel barrier is the descent's saddle less that of the terrace's hop. In an exchange the adatom takes the place of an atom of the edge, and pushes it out to the step's foot. Exchange on the terrace and along the foot isn't covered, though on some (100) faces it is the terrace's easier move.", "energies_eV": {"barrier for hopping on the terrace": {"r²SCAN+rVV10": 0.367, "PBEsol": 0.393, "RPBE": 0.319}, "barrier for hopping along the step's foot": {"r²SCAN+rVV10": 0.258, "PBEsol": 0.276, "RPBE": 0.232}, "barrier for descending by a hop": {"r²SCAN+rVV10": 0.541, "PBEsol": 0.585, "RPBE": 0.414}, "Ehrlich–Schwoebel barrier, by a hop": {"r²SCAN+rVV10": 0.294, "PBEsol": 0.302, "RPBE": 0.186}, "barrier for descending by exchange": {"r²SCAN+rVV10": 0.392, "PBEsol": 0.431, "RPBE": 0.233}, "Ehrlich–Schwoebel barrier, by exchange": {"r²SCAN+rVV10": 0.145, "PBEsol": 0.148, "RPBE": 0.005}, "energy at the step's foot, from the terrace": {"r²SCAN+rVV10": -0.363, "PBEsol": -0.376, "RPBE": -0.289}, "adsorption energy at the step's foot": {"r²SCAN+rVV10": -2.124, "PBEsol": -2.166, "RPBE": -1.4}}, "agreement_between_methods": ["The barrier for hopping along the step's foot spans 0.044 eV among these 3 methods, or 17% of their mean size.", "The adsorption energy at the step's foot spans 0.766 eV among these 3 methods, or 40% of their mean size.", "Of descent by a hop and descent by exchange, descent by exchange is lower in r²SCAN+rVV10, PBEsol and RPBE.", "They agree on the sign of each energy that more than one of them gives."], "rates_per_second": {"about": "At 25, 100, 250 and 400 °C, for crossing one copy of that saddle from the site that its barrier counts from, by transition-state theory with no tunnelling or recrossing. Every method takes r²SCAN+rVV10's prefactors, which treat the adatom alone, on a held slab, as a quantum harmonic oscillator. The prefactors haven't been checked against measurements, and an error of 0.1 eV in a barrier changes a rate 49-fold at 25 °C and 5.6-fold at 400 °C.", "hopping on the terrace": {"prefactor": "4.9e12, 4.9e12, 4.9e12, 4.8e12 (from vibrations of 4.2, 4.3 and 5.6 THz at the site, and 3.5 and 5.9 THz across the saddle)", "r²SCAN+rVV10": "3.1e6, 5.4e7, 1.4e9, 8.7e9", "PBEsol": "1.1e6, 2.4e7, 7.9e8, 5.5e9", "RPBE": "2.0e7, 2.4e8, 4.1e9, 2.0e10", "fastest_over_slowest": "18, 10, 5.2, 3.6"}, "hopping along the step's foot": {"prefactor": "4.2e12, 4.2e12, 4.1e12, 4.1e12 (from vibrations of 3.8, 5.0 and 5.8 THz at the site, and 4.2 and 6.3 THz across the saddle)", "r²SCAN+rVV10": "1.8e8, 1.4e9, 1.4e10, 4.8e10", "PBEsol": "9.0e7, 7.8e8, 9.1e9, 3.5e10", "RPBE": "5.0e8, 3.1e9, 2.4e10, 7.6e10", "fastest_over_slowest": "5.5, 3.9, 2.7, 2.1"}, "descending by a hop": {"prefactor": "6.6e12, 6.5e12, 6.4e12, 6.4e12 (from vibrations of 4.2, 4.3 and 5.6 THz at the site, and 3.0 and 5.2 THz across the saddle)", "r²SCAN+rVV10": "4.7e3, 3.2e5, 4.0e7, 5.7e8", "PBEsol": "8.5e2, 8.2e4, 1.5e7, 2.7e8", "RPBE": "6.6e5, 1.7e7, 6.6e8, 5.1e9", "fastest_over_slowest": "7.8e2, 2.0e2, 44, 19"}, "descending by exchange": {"prefactor": "4.9e12, 4.9e12, 4.9e12, 4.8e12 (assumed to be that for hopping on the terrace, so these rates may be tenfold off or more)", "r²SCAN+rVV10": "1.2e6, 2.5e7, 8.1e8, 5.6e9", "PBEsol": "2.6e5, 7.4e6, 3.4e8, 2.9e9", "RPBE": "5.7e8, 3.5e9, 2.8e10, 8.7e10", "fastest_over_slowest": "2.2e3, 4.7e2, 81, 30"}}, "sites_and_saddles_in_r²SCAN+rVV10": {"terrace site": {"nearest_neighbours_A": "2 Ag at 2.73, 2 Ag at 2.75", "distance_beyond_the_edge's_row_A": -4.3, "height_over_the_edge's_row_A": 1.89, "most_displaced_atom_of_the_slab": "Ag, by 0.05 Å", "adatom's_Bader_charge_e": 1.08, "adatom's_Hirshfeld_moment_muB": 0.0, "change_in_the_work_function_eV": -0.25, "atoms_around_the_adatom_A": "Mg 0.00 0.00 0.00; Ag -1.47 -1.14 -2.00; Ag 1.47 -1.14 -2.00; Ag 1.47 1.73 -1.55; Ag -1.47 1.73 -1.56; Ag 0.00 0.63 -3.80"}, "saddle on the terrace": {"energy_over_the_terrace_site_eV": 0.367, "nearest_neighbours_A": "1 Ag at 2.63, 1 Ag at 2.65", "distance_beyond_the_edge's_row_A": -4.3, "height_over_the_edge's_row_A": 2.23, "most_displaced_atom_of_the_slab": "Ag, by 0.05 Å", "adatom's_Bader_charge_e": 0.83, "adatom's_Hirshfeld_moment_muB": 0.0, "change_in_the_work_function_eV": -0.31, "adatom's_rough_share_of_the_motion_along_the_path": 0.97, "atoms_around_the_adatom_A": "Mg 0.00 0.00 0.00; Ag 0.00 -1.09 -2.40; Ag 0.00 1.81 -1.94; Ag -2.86 -1.05 -2.33; Ag 2.86 -1.06 -2.33; Ag 2.86 1.76 -1.89; Ag -2.86 1.76 -1.90"}, "site at the brink": {"energy_over_the_terrace_site_eV": 0.12, "nearest_neighbours_A": "2 Ag at 2.71, 1 Ag at 2.76, 1 Ag at 2.77", "distance_beyond_the_edge's_row_A": -1.45, "height_over_the_edge's_row_A": 1.85, "most_displaced_atom_of_the_slab": "Ag, by 0.06 Å", "adatom's_Bader_charge_e": 1.08, "adatom's_Hirshfeld_moment_muB": 0.0, "change_in_the_work_function_eV": -0.28, "atoms_around_the_adatom_A": "Mg 0.00 0.00 0.00; Ag 1.47 -1.15 -1.96; Ag -1.48 -1.15 -1.96; Ag 1.46 1.74 -1.57; Ag -1.46 1.74 -1.57; Ag 0.00 0.67 -3.77"}, "saddle of the descent by a hop": {"energy_over_the_terrace_site_eV": 0.662, "nearest_neighbours_A": "2 Ag at 2.70", "distance_beyond_the_edge's_row_A": 0.66, "height_over_the_edge's_row_A": 2.19, "most_displaced_atom_of_the_slab": "Ag, by 0.02 Å", "adatom's_Bader_charge_e": 0.73, "adatom's_Hirshfeld_moment_muB": 0.0, "change_in_the_work_function_eV": -0.34, "adatom's_rough_share_of_the_motion_along_the_path": 0.99, "atoms_around_the_adatom_A": "Mg 0.00 0.00 0.00; Ag -1.45 -0.31 -2.25; Ag 1.45 -0.31 -2.25; Ag 0.00 1.53 -3.90; Ag 1.44 -3.14 -2.65; Ag -1.44 -3.14 -2.65"}, "saddle of the descent by exchange": {"energy_over_the_terrace_site_eV": 0.513, "nearest_neighbours_A": "1 Ag at 2.58, 1 Ag at 2.62, 1 Ag at 2.71, 1 Ag at 2.91", "distance_beyond_the_edge's_row_A": -1.03, "height_over_the_edge's_row_A": 1.26, "most_displaced_atom_of_the_slab": "Ag, by 1.27 Å, with its neighbours 1 Mg at 2.62, 1 Ag at 2.70, 1 Ag at 2.73, 1 Ag at 2.96, 1 Ag at 3.17 Å", "adatom's_Bader_charge_e": 1.27, "adatom's_Hirshfeld_moment_muB": 0.0, "change_in_the_work_function_eV": -0.16, "adatom's_rough_share_of_the_motion_along_the_path": 0.44, "atoms_around_the_adatom_A": "Mg 0.00 0.00 0.00; Ag -0.91 -1.89 -1.50; Ag -0.85 2.39 -0.63; Ag 2.11 1.34 -1.05; Ag 2.00 -1.57 -1.41; Ag 0.60 0.15 -3.18; Ag -2.20 0.14 -3.18; Ag -3.56 1.28 -1.05; Ag 0.67 3.03 -2.80"}, "site at the step's foot": {"energy_over_the_terrace_site_eV": -0.363, "nearest_neighbours_A": "2 Ag at 2.75, 2 Ag at 2.81, 1 Ag at 2.85", "distance_beyond_the_edge's_row_A": 2.89, "height_over_the_edge's_row_A": -0.05, "most_displaced_atom_of_the_slab": "Ag, by 0.06 Å", "adatom's_Bader_charge_e": 1.21, "adatom's_Hirshfeld_moment_muB": 0.0, "change_in_the_work_function_eV": -0.16, "atoms_around_the_adatom_A": "Mg 0.00 0.00 0.00; Ag -1.49 -1.04 -2.05; Ag 1.49 -1.05 -2.06; Ag 1.44 1.80 -1.60; Ag -1.45 1.80 -1.60; Ag 0.00 -2.82 -0.38; Ag 0.00 0.66 -3.87; Ag 2.87 -2.86 -0.38; Ag -2.88 -2.85 -0.38"}, "saddle along the step's foot": {"energy_over_the_terrace_site_eV": -0.105, "nearest_neighbours_A": "1 Ag at 2.60, 1 Ag at 2.77, 2 Ag at 2.96", "distance_beyond_the_edge's_row_A": 2.66, "height_over_the_edge's_row_A": 0.26, "most_displaced_atom_of_the_slab": "Ag, by 0.18 Å", "adatom's_Bader_charge_e": 1.09, "adatom's_Hirshfeld_moment_muB": 0.0, "change_in_the_work_function_eV": -0.18, "adatom's_rough_share_of_the_motion_along_the_path": 0.97, "atoms_around_the_adatom_A": "Mg 0.00 0.00 0.00; Ag 0.00 -0.80 -2.48; Ag 0.00 2.05 -1.87; Ag 1.41 -2.52 -0.64; Ag -1.42 -2.52 -0.65; Ag 2.88 -0.73 -2.29; Ag -2.89 -0.73 -2.29; Ag 2.86 2.08 -1.90; Ag -2.87 2.08 -1.90"}}, "clean_surface": {"work_function_eV": {"r²SCAN+rVV10": 4.22, "PBEsol": 4.33, "RPBE": 3.98}}, "free_atom": {"moment_muB": {"r²SCAN+rVV10": 0.0, "PBEsol": 0.0, "RPBE": 0.0}}, "run_times": ["r²SCAN+rVV10 relaxation of a bulk metal in the DFT code (1 atoms): 8 s on 8 vCPUs (AMD EPYC).", "r²SCAN+rVV10 relaxation of a clean slab (80 atoms): 482 s on 16 vCPUs (AMD EPYC).", "search for sites and paths on the learned potential PET-MAD-S v1.6.0 (81 atoms): 289 s on 8 vCPUs (Intel Xeon).", "r²SCAN+rVV10 single points that steer the search in the DFT code, 5 runs (81 atoms): 17 to 18 s each on one H100.", "search for sites and paths on the learned potential PET-MAD-S v1.6.0, corrected to the DFT points so far, 3 runs (81 atoms): 311 to 402 s each on 8 vCPUs (AMD EPYC, Intel Xeon).", "r²SCAN+rVV10 points that settle a minimum, and its search for lower states, in the DFT code, 3 runs (81 atoms): 39 to 59 s each on one H100.", "r²SCAN+rVV10 points that settle a saddle, and its search for lower states, in the DFT code, 4 runs (81 atoms): 42 to 62 s each on one H100.", "r²SCAN+rVV10 single point of a clean slab, with the search for lower states, in the DFT code (80 atoms): 451 s on 16 vCPUs (AMD EPYC).", "r²SCAN+rVV10 states of a free atom in the DFT code (1 atoms): 36 s on 8 vCPUs (AMD EPYC).", "r²SCAN+rVV10 single points for the adatom's vibrations in the DFT code, 6 runs (81 atoms): 23 to 36 s each on one H100.", "PBEsol relaxation of a bulk metal in the DFT code (1 atoms): 8 s on 8 vCPUs (AMD EPYC).", "PBEsol relaxation of a clean slab, 2 runs (80 atoms): 33 to 220 s each on 16 vCPUs (AMD EPYC).", "PBEsol single point of a clean slab, with the search for lower states, in the DFT code (80 atoms): 230 s on 16 vCPUs (AMD EPYC).", "PBEsol states of a free atom in the DFT code (1 atoms): 6 s on 8 vCPUs (AMD EPYC).", "PBEsol points that settle a minimum, and its search for lower states, in the DFT code, 3 runs (81 atoms): 26 to 32 s each on one H100.", "PBEsol points that settle a saddle, and its search for lower states, in the DFT code, 4 runs (81 atoms): 26 to 34 s each on one H100.", "RPBE relaxation of a bulk metal in the DFT code (1 atoms): 8 s on 8 vCPUs (AMD EPYC).", "RPBE relaxation of a clean slab, 2 runs (80 atoms): 33 to 305 s each on 16 vCPUs (AMD EPYC).", "RPBE single point of a clean slab, with the search for lower states, in the DFT code (80 atoms): 247 s on 16 vCPUs (AMD EPYC).", "RPBE states of a free atom in the DFT code (1 atoms): 7 s on 8 vCPUs (AMD EPYC).", "RPBE points that settle a minimum, and its search for lower states, in the DFT code, 3 runs (81 atoms): 26 to 42 s each on one H100.", "RPBE points that settle a saddle, and its search for lower states, in the DFT code, 4 runs (81 atoms): 32 to 48 s each on one H100."]}